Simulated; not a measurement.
{"formula": "Ba6CuIn2N", "space_group": "C2/m", "property": "electric field gradients and quadrupole couplings", "method": {"name": "r²SCAN", "program": "dft", "known_error": "In our tests on 74 crystals, none a known magnet or with a U, 83 quadrupole couplings lay typically 10% from the measured ones, but small ones can be far off, and in four salts with nearly degenerate d orbitals Fe's Mössbauer splittings were mostly 1.6 to 3 times too large."}, "notes": ["The gradients are for atoms at rest. Vzz is the tensor's principal value of largest size. A coupling is the size of eQVzz/h, for the isotope's tabulated quadrupole moment Q (Stone, IAEA, INDC(NDS)-0833, 2021). A site's number counts its element's sites in the structure's order.", "Spin–orbit coupling is left out, which can move the gradients at and beside In. In our tests it moved some heavy elements' by next to nothing, and Bi's in Bi₂Se₃ by over half.", "The gradients are those of the magnetic state, whose order, uneven filling of the orbitals or slight distortion can give a site a gradient or an asymmetry that the structure's symmetry forbids. Where it makes a site's atoms differ, the largest is given. An NQR line leaves out the hyperfine field of that order, which would split it."], "caution": "Some of these results are doubtful; see the notes after them.", "values": {"sites": {"Ba1": {"Vzz_1e21_V_per_m2": -12.3, "asymmetry": 0.25, "isotope": "137Ba", "quadrupole_coupling_size_MHz": 70.3, "highest_NQR_line_MHz": 35.5}, "Ba2": {"Vzz_1e21_V_per_m2": -12.1, "asymmetry": 0.06, "isotope": "137Ba", "quadrupole_coupling_size_MHz": 69.0, "highest_NQR_line_MHz": 34.5}, "Cu": {"Vzz_1e21_V_per_m2": -0.37, "asymmetry": 0.75, "Vzz_axis": "along b", "isotope": "63Cu", "quadrupole_coupling_size_MHz": 1.94, "highest_NQR_line_MHz": 1.06}, "In": {"Vzz_1e21_V_per_m2": 3.56, "asymmetry": 0.75, "isotope": "115In", "quadrupole_coupling_size_MHz": 66.5, "highest_NQR_line_MHz": 10.6}, "N": {"Vzz_1e21_V_per_m2": -0.18, "asymmetry": 0.52, "isotope": "14N", "quadrupole_coupling_size_MHz": 0.087, "highest_NQR_line_MHz": 0.076}}}, "structure": {"cell": {"a": 14.14, "b": 8.166, "c": 8.292, "beta": 125.25}, "sites": [["Ba", "4i", 0.2699, 0, 0.1898], ["Ba", "8j", 0.0431, 0.2661, 0.3146], ["Cu", "2a", 0, 0, 0], ["In", "4i", 0.2463, 0, 0.7387], ["N", "2d", 0, 0.5, 0.5]], "relaxed_in": "r²SCAN", "starting_structure": "a calculated one from the Alexandria database"}, "ground_state": {"method": "r²SCAN", "program": "dft", "energy_above_hull_meV_per_atom": 74, "magnetic_order": "ferromagnetic", "kind_of_order_is_decided_in_this_method": false}, "notes_on_the_results": {"notes": ["By Löwdin's projections, Cu's d orbitals hold 9.82 electrons, and dxy + dx²−y² − (dxz + dyz)/2 − dz² is 0.00, with z along the axis of Vzz. These counts move charge from anions to cations, so they compare only between sites with like neighbours, and to about 0.03 electron. A positive imbalance makes Vzz more positive, but uneven p orbitals, which aren't counted, often outweigh it.", "At Ba1, Ba2, In and N, a coarser mesh of k-points may change the gradient by up to a quarter, or by 0.04 × 10²¹ V/m² where it is small.", "The remaining notes are on the crystal's structure and ground state.", "The crystal's relaxation began in space group P-1 with 10 atoms in the primitive cell, and ended within 0.03 Å of the higher symmetry of space group C2/m.", "The magnetic order is undecided, since the lowest states are too close to rank with confidence. DFT often gives a metal weak moments that the real one lacks, so this one's may not be real."]}, "run_times": {"this_property": ["r²SCAN single point with electric field gradients, 2 runs (10 atoms, spin-polarised): 3.5 min (8×8×8 k-mesh) and 5.2 min (10×10×10 k-mesh) on 16 vCPUs (AMD EPYC).", "r²SCAN single point (10 atoms, 6×6×6 k-mesh, spin-polarised): 2.4 min on 16 vCPUs (AMD EPYC).", "Together these used 2.9 vCPU-hours."]}}